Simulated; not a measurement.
{"material": "amorphous Sc₀.₈Ho₀.₂O₁.₀₉N₀.₂₇ on monolayer WSe₂", "family": "amorphous insulators on monolayer channels", "design": {"channel": "WSe2", "host": "Sc", "guest": "Ho", "share": 0.2, "nitrogen": 0.2}, "what": "one periodic stack of amorphous Sc₀.₈Ho₀.₂O₁.₀₉N₀.₂₇ and monolayer WSe₂, with two interfaces", "formula": "Ho11Sc43W12H8N16O61Se24", "method": "A stack is periodic, with one perfect trigonal prismatic sheet of 12 formula units between the two faces of a film of the insulator. The film was melted and quenched alone by the learned potential PET-MAD, with every mass set to 25 u, and four hydrogens on each face, which extra anions balance (two H₂O in an oxide). Restraints kept it within 21 Å, the anions apart, and each hydrogen on an anion near its face. That potential, with D3's dispersion, laid the sheet on the film and set the stack's height. Then r²SCAN+rVV10 relaxed its atoms for up to about eight steps at Γ, and r²SCAN at one other k-point lined up the sheet and the film's middle by the potentials at their atoms. The insulator's edges are medians over 6 cells of the glass alone, which PET-MAD quenched and r²SCAN relaxed. They are from PBE0 with 1/ε∞ of exact exchange, in one snapshot of PET-MAD's zero-point and 300 K vibrations. The sheet is cut from the 2H crystal, as r²SCAN+rVV10 relaxes that. Its edges are the free sheet's in HSE06, each moved as spin–orbit coupling moves r²SCAN's. The code is our DFT code, but for the crystal, the spin–orbit shifts and the glass's ε∞, which are VASP's.", "check_against_measurements": {"summary": "This method failed its check, against 20 barriers for holes by photoemission on MoS₂ and WS₂ of one or more layers. A change of insulator was 1.31 eV off (root mean square), where 0.5 was allowed and predicting no change gives 1.28. The values were 1.0 eV off, and the worst, one each of TiO₂ and ZnO, 2.5 eV. Three changes of channel on silica were 0.95 eV off, against 0.57. Six conduction edges by internal photoemission were from 0.4 eV too low to 1.4 eV too high. These figures are from before hydrogen was tethered to the anions in the melt. The channel's gap, which the barrier for electrons subtracts, is unchecked, as are the density, the permittivity and the bonds.", "properties": {}}, "known_limit": "Where our DFT code holds a lanthanide's 4f shell in the core, it uses pslibrary's PAW files with an added f projector. That projector was set by agreement with VASP, so a repeat in VASP isn't wholly independent.", "caveats": ["The barriers rest on the dipoles of the film's faces, which the potential and the assumed amount of hydrogen set, and the standard errors leave that out. The potential feels no long-range field, and nothing keeps a film unpolarised. So a stack's barriers are for the film's middle, between faces whose own can differ by 2 eV. An insulator that is grown on a sheet may meet it quite differently, and its screening of the sheet's gap isn't included.", "A stack has a gap if r²SCAN gives it over 0.3 eV at its one k-point. The others are averaged in, and the mean is unsound if they are the majority.", "The learned potential treated Ho as Y. DFT has Ho with its 4f shell in the core, so the edges leave out any 4f levels.", "By our own rule, a cell is partly crystallised if its cations' strongest Bragg peak is over half a perfect crystal's. Glassy ones have 0.15 to 0.4 of it, and some lie between.", "The hybrid's gaps of these glasses can miss those of real films by about 2 eV either way. Silica's is 9.9 eV against a measured 8.9 (Afanas'ev and Stesmans, 2000).", "The quick quench leaves defects in some films, such as molecules of water, or silicon with under four anions."], "this_stack": {"electron_barrier_ev": 2.195, "hole_barrier_ev": 0.487, "r2scan_gap_at_one_k_point_ev": 1.155}, "mean_of_all_stacks": {"electron_barrier_ev": 2.282, "hole_barrier_ev": 0.401, "percent_with_a_gap": 100.0}, "partly_crystallised": false, "strongest_bragg_peak_of_the_cations": 0.178, "closest_pair_across_without_hydrogen": {"atoms": "Se–Sc", "angstrom": 2.96}, "hydrogens_on_no_anion": 0, "oxygens_with_two_or_more_hydrogens": 0, "quench_ps": 13.8, "structure_from_learned_potential": {"lattice_angstrom": [[11.424, 0.0, 0.0], [-5.712, 9.894, 0.0], [0.0, 0.0, 24.373]], "sites_fractional": [["W", 0.1784, 0.6797, 0.0571], ["Se", 0.8443, 0.344, 0.9896], ["Se", 0.8462, 0.3452, 0.127], ["W", 0.3439, 0.011, 0.0585], ["Se", 0.011, 0.6774, 0.9892], ["Se", 0.0127, 0.6797, 0.1253], ["W", 0.1779, 0.1773, 0.0582], ["Se", 0.8458, 0.8447, 0.9887], ["Se", 0.8457, 0.8449, 0.1261], ["W", 0.347, 0.5121, 0.0577], ["Se", 0.0127, 0.1779, 0.9894], ["Se", 0.0118, 0.1775, 0.1265], ["W", 0.5119, 0.8444, 0.0576], ["Se", 0.1779, 0.5107, 0.9902], ["Se", 0.1775, 0.5117, 0.1243], ["W", 0.5143, 0.3479, 0.0592], ["Se", 0.179, 0.0115, 0.9895], ["Se", 0.1774, 0.0106, 0.1264], ["W", 0.6799, 0.6784, 0.0575], ["Se", 0.3464, 0.3446, 0.9901], ["Se", 0.3461, 0.3452, 0.126], ["W", 0.847, 0.0116, 0.0577], ["Se", 0.5125, 0.6779, 0.9889], ["Se", 0.5137, 0.6787, 0.1252], ["W", 0.6799, 0.1794, 0.0588], ["Se", 0.3469, 0.8471, 0.9898], ["Se", 0.3442, 0.8432, 0.1257], ["W", 0.8456, 0.5111, 0.0583], ["Se", 0.5118, 0.1809, 0.9925], ["Se", 0.5114, 0.1779, 0.1269], ["W", 0.0118, 0.8452, 0.0574], ["Se", 0.6804, 0.5111, 0.9902], ["Se", 0.6806, 0.5138, 0.1272], ["W", 0.0097, 0.3422, 0.0578], ["Se", 0.6798, 0.0123, 0.9903], ["Se", 0.6793, 0.0103, 0.1256], ["O", 0.4925, 0.8352, 0.3335], ["N", 0.1528, 0.2108, 0.6017], ["O", 0.0083, 0.4155, 0.6359], ["O", 0.7042, 0.7573, 0.3892], ["Sc", 0.2923, 0.3433, 0.4241], ["O", 0.3743, 0.272, 0.8344], ["Sc", 0.331, 0.6238, 0.3689], ["Sc", 0.1961, 0.0961, 0.5264], ["O", 0.3057, 0.2278, 0.3657], ["Sc", 0.0966, 0.5822, 0.4815], ["O", 0.3164, 0.4809, 0.6425], ["O", 0.9684, 0.8993, 0.4188], ["Sc", 0.4582, 0.5513, 0.7094], ["Sc", 0.1033, 0.7633, 0.7932], ["O", 0.2094, 0.3495, 0.233], ["Sc", 0.5007, 0.1119, 0.6335], ["O", 0.3957, 0.933, 0.5235], ["O", 0.2693, 0.0277, 0.4666], ["Sc", 0.1695, 0.0407, 0.3921], ["Sc", 0.9489, 0.0613, 0.5877], ["O", 0.8077, 0.0734, 0.6314], ["Ho", 0.102, 0.3841, 0.569], ["O", 0.183, 0.6658, 0.7462], ["O", 0.0146, 0.2523, 0.7319], ["Sc", 0.3866, 0.9269, 0.8476], ["Sc", 0.8782, 0.9038, 0.339], ["N", 0.3478, 0.0136, 0.6928], ["Sc", 0.6416, 0.4293, 0.6751], ["O", 0.2598, 0.9624, 0.8091], ["O", 0.4379, 0.3424, 0.6898], ["O", 0.7949, 0.8985, 0.8174], ["N", 0.5583, 0.1094, 0.8761], ["Sc", 0.3651, 0.8434, 0.7091], ["Sc", 0.0309, 0.4266, 0.3815], ["Sc", 0.3989, 0.5099, 0.2436], ["Sc", 0.403, 0.4617, 0.8299], ["Sc", 0.6662, 0.2899, 0.3936], ["O", 0.1317, 0.1627, 0.4505], ["Sc", 0.4713, 0.1531, 0.5063], ["N", 0.893, 0.6203, 0.6193], ["Sc", 0.9338, 0.0435, 0.4598], ["Sc", 0.2313, 0.8069, 0.5663], ["O", 0.7488, 0.073, 0.755], ["O", 0.4781, 0.5262, 0.538], ["O", 0.634, 0.2967, 0.7976], ["Sc", 0.56, 0.8193, 0.2595], ["N", 0.4029, 0.76, 0.4391], ["O", 0.0303, 0.7828, 0.7102], ["O", 0.7815, 0.8661, 0.7135], ["Ho", 0.3944, 0.35, 0.5937], ["Ho", 0.4567, 0.0067, 0.3227], ["Sc", 0.9533, 0.7851, 0.5546], ["O", 0.8366, 0.8386, 0.6089], ["O", 0.6244, 0.1472, 0.5554], ["O", 0.6538, 0.1878, 0.3227], ["Ho", 0.5814, 0.5658, 0.3489], ["N", 0.6022, 0.6516, 0.2608], ["O", 0.4735, 0.8894, 0.7856], ["Sc", 0.9195, 0.0362, 0.7555], ["O", 0.8907, 0.3401, 0.8255], ["O", 0.4707, 0.5255, 0.4315], ["N", 0.5637, 0.7742, 0.5763], ["O", 0.9887, 0.97, 0.5248], ["O", 0.646, 0.3159, 0.4774], ["O", 0.0907, 0.7432, 0.5081], ["Sc", 0.5703, 0.9461, 0.548], ["N", 0.2433, 0.6127, 0.5447], ["O", 0.067, 0.0538, 0.323], ["Ho", 0.099, 0.4464, 0.7821], ["O", 0.5113, 0.0656, 0.4161], ["O", 0.2395, 0.7327, 0.642], ["O", 0.4907, 0.9598, 0.2388], ["Sc", 0.8011, 0.4846, 0.5574], ["O", 0.9049, 0.7321, 0.3365], ["Ho", 0.7929, 0.2232, 0.4957], ["Sc", 0.5424, 0.3017, 0.8665], ["O", 0.5413, 0.64, 0.7872], ["Sc", 0.179, 0.2743, 0.6911], ["O", 0.1396, 0.9154, 0.5892], ["O", 0.4879, 0.7461, 0.6958], ["O", 0.6166, 0.417, 0.589], ["O", 0.5866, 0.4966, 0.8665], ["Sc", 0.3721, 0.6669, 0.6146], ["N", 0.1277, 0.0894, 0.7239], ["Sc", 0.3347, 0.899, 0.4413], ["O", 0.3883, 0.2891, 0.4931], ["Ho", 0.3367, 0.1498, 0.7588], ["Sc", 0.8364, 0.7248, 0.6809], ["O", 0.9975, 0.6047, 0.4081], ["N", 0.7674, 0.9716, 0.2789], ["N", 0.7771, 0.6284, 0.5077], ["O", 0.2411, 0.8997, 0.3621], ["N", 0.1928, 0.4727, 0.4353], ["O", 0.0328, 0.6296, 0.2571], ["O", 0.2903, 0.4249, 0.7563], ["N", 0.2175, 0.7303, 0.8642], ["O", 0.3803, 0.148, 0.5783], ["N", 0.9221, 0.653, 0.8284], ["Sc", 0.8231, 0.1555, 0.3261], ["O", 0.8363, 0.2883, 0.4069], ["Sc", 0.8263, 0.4729, 0.7899], ["Sc", 0.6665, 0.8773, 0.6478], ["O", 0.7145, 0.9952, 0.4878], ["O", 0.5159, 0.9437, 0.6347], ["Sc", 0.8595, 0.6854, 0.4204], ["O", 0.9318, 0.4586, 0.7289], ["N", 0.3547, 0.4769, 0.3269], ["O", 0.1637, 0.5987, 0.3344], ["O", 0.8363, 0.0411, 0.3869], ["Sc", 0.1565, 0.9597, 0.6704], ["O", 0.7399, 0.5632, 0.7388], ["N", 0.0165, 0.3127, 0.3147], ["Sc", 0.1718, 0.261, 0.3059], ["O", 0.6585, 0.2625, 0.6731], ["O", 0.682, 0.4787, 0.3957], ["Sc", 0.714, 0.1763, 0.816], ["Ho", 0.6204, 0.8858, 0.4116], ["Ho", 0.1316, 0.4969, 0.2537], ["Sc", 0.3816, 0.6095, 0.4898], ["O", 0.9407, 0.4328, 0.5221], ["Sc", 0.0401, 0.6013, 0.6719], ["Sc", 0.0703, 0.7158, 0.336], ["O", 0.622, 0.6094, 0.656], ["O", 0.9537, 0.1889, 0.5258], ["Ho", 0.8437, 0.25, 0.6834], ["Sc", 0.579, 0.4629, 0.478], ["Sc", 0.6237, 0.8488, 0.7712], ["O", 0.3505, 0.649, 0.2387], ["Sc", 0.6543, 0.6566, 0.5745], ["O", 0.2355, 0.4672, 0.8582], ["Ho", 0.7484, 0.6831, 0.8263], ["H", 0.9747, 0.6419, 0.2322], ["H", 0.6925, 0.6808, 0.2421], ["H", 0.8206, 0.9958, 0.2426], ["H", 0.5346, 0.0306, 0.212], ["H", 0.2438, 0.6572, 0.8639], ["H", 0.5844, 0.089, 0.9135], ["H", 0.2062, 0.4634, 0.8956], ["H", 0.1506, 0.7066, 0.8957]]}, "structure_after_r2scan": {"lattice_angstrom": [[11.424, 0.0, 0.0], [-5.712, 9.894, 0.0], [0.0, 0.0, 24.373]], "sites_fractional": [["W", 0.2077, 0.7493, 0.0562], ["Se", 0.8765, 0.4174, 0.987], ["Se", 0.8756, 0.4164, 0.1248], ["W", 0.3749, 0.0835, 0.0558], ["Se", 0.0419, 0.7505, 0.9876], ["Se", 0.0424, 0.7504, 0.1249], ["W", 0.2086, 0.2502, 0.0567], ["Se", 0.8765, 0.9168, 0.9877], ["Se", 0.8767, 0.9171, 0.1253], ["W", 0.3767, 0.5848, 0.0571], ["Se", 0.0429, 0.2492, 0.9874], ["Se", 0.0419, 0.2489, 0.1255], ["W", 0.5418, 0.9173, 0.0562], ["Se", 0.209, 0.5819, 0.9887], ["Se", 0.2069, 0.5819, 0.1247], ["W", 0.5454, 0.4204, 0.0561], ["Se", 0.2087, 0.0843, 0.9874], ["Se", 0.2097, 0.0839, 0.1252], ["W", 0.7103, 0.7509, 0.0565], ["Se", 0.3762, 0.4182, 0.9882], ["Se", 0.3781, 0.4174, 0.1241], ["W", 0.8769, 0.0835, 0.0564], ["Se", 0.5426, 0.7504, 0.9878], ["Se", 0.5443, 0.7528, 0.1252], ["W", 0.7102, 0.2511, 0.0558], ["Se", 0.3735, 0.9152, 0.9878], ["Se", 0.3739, 0.9165, 0.1245], ["W", 0.8764, 0.5838, 0.0561], ["Se", 0.5428, 0.2535, 0.9881], ["Se", 0.5428, 0.2506, 0.1242], ["W", 0.0431, 0.9173, 0.0564], ["Se", 0.7116, 0.586, 0.9874], ["Se", 0.7111, 0.585, 0.1253], ["W", 0.041, 0.4144, 0.0562], ["Se", 0.7114, 0.0836, 0.9884], ["Se", 0.7094, 0.0843, 0.1246], ["O", 0.4971, 0.8166, 0.336], ["N", 0.1433, 0.1901, 0.6014], ["O", 0.9979, 0.3937, 0.6365], ["O", 0.7031, 0.7307, 0.3878], ["Sc", 0.2788, 0.3229, 0.4309], ["O", 0.3612, 0.2563, 0.832], ["Sc", 0.3274, 0.5979, 0.3774], ["Sc", 0.1857, 0.0721, 0.5293], ["O", 0.2962, 0.2194, 0.3692], ["Sc", 0.0842, 0.5617, 0.4839], ["O", 0.3053, 0.4609, 0.6415], ["O", 0.9636, 0.8818, 0.4186], ["Sc", 0.4471, 0.532, 0.7087], ["Sc", 0.0918, 0.7458, 0.7928], ["O", 0.2093, 0.3348, 0.2311], ["Sc", 0.492, 0.0896, 0.6316], ["O", 0.3835, 0.9164, 0.5245], ["O", 0.2609, 0.0097, 0.4671], ["Sc", 0.1659, 0.0261, 0.3935], ["Sc", 0.9387, 0.0434, 0.5878], ["O", 0.7977, 0.0536, 0.6329], ["Ho", 0.0921, 0.3648, 0.5697], ["O", 0.1729, 0.6465, 0.7493], ["O", 0.0045, 0.2327, 0.732], ["Sc", 0.3762, 0.9113, 0.8482], ["Sc", 0.8788, 0.8881, 0.3372], ["N", 0.3382, 0.9939, 0.6922], ["Sc", 0.6285, 0.4058, 0.6761], ["O", 0.252, 0.9459, 0.8075], ["O", 0.424, 0.3221, 0.6901], ["O", 0.7845, 0.8734, 0.816], ["N", 0.543, 0.0985, 0.8774], ["Sc", 0.3528, 0.8241, 0.7113], ["Sc", 0.0239, 0.4118, 0.3831], ["Sc", 0.3998, 0.4935, 0.2414], ["Sc", 0.3893, 0.4448, 0.8289], ["Sc", 0.6583, 0.2673, 0.3942], ["O", 0.1226, 0.1419, 0.4535], ["Sc", 0.4631, 0.1369, 0.505], ["N", 0.8795, 0.5983, 0.6197], ["Sc", 0.9254, 0.0234, 0.4607], ["Sc", 0.2206, 0.7891, 0.5675], ["O", 0.7399, 0.0531, 0.7546], ["O", 0.4682, 0.5006, 0.5366], ["O", 0.6193, 0.276, 0.7948], ["Sc", 0.5587, 0.7985, 0.2607], ["N", 0.4058, 0.7497, 0.4432], ["O", 0.018, 0.7624, 0.7108], ["O", 0.7692, 0.8462, 0.7123], ["Ho", 0.3847, 0.3294, 0.5938], ["Ho", 0.4556, 0.9808, 0.3255], ["Sc", 0.941, 0.7633, 0.554], ["O", 0.8191, 0.8154, 0.6082], ["O", 0.6153, 0.126, 0.554], ["O", 0.6495, 0.1627, 0.3238], ["Ho", 0.5681, 0.5407, 0.3486], ["N", 0.6017, 0.6286, 0.2599], ["O", 0.4694, 0.8779, 0.7872], ["Sc", 0.9082, 0.0161, 0.7546], ["O", 0.8739, 0.3127, 0.8237], ["O", 0.4588, 0.5155, 0.4292], ["N", 0.5436, 0.7455, 0.5727], ["O", 0.9768, 0.9483, 0.5257], ["O", 0.6421, 0.3023, 0.4788], ["O", 0.0802, 0.725, 0.5091], ["Sc", 0.557, 0.9228, 0.5446], ["N", 0.231, 0.596, 0.547], ["O", 0.0666, 0.0385, 0.323], ["Ho", 0.0853, 0.4246, 0.7814], ["O", 0.5049, 0.0554, 0.418], ["O", 0.2254, 0.7147, 0.6444], ["O", 0.4994, 0.9464, 0.2403], ["Sc", 0.786, 0.4603, 0.5567], ["O", 0.9077, 0.7183, 0.3346], ["Ho", 0.7843, 0.2026, 0.4959], ["Sc", 0.5296, 0.2854, 0.8637], ["O", 0.5299, 0.6192, 0.7858], ["Sc", 0.1701, 0.2572, 0.6909], ["O", 0.127, 0.8961, 0.5898], ["O", 0.4781, 0.7283, 0.6959], ["O", 0.6044, 0.3957, 0.5911], ["O", 0.5754, 0.4799, 0.8661], ["Sc", 0.3579, 0.6495, 0.6172], ["N", 0.1182, 0.0705, 0.7239], ["Sc", 0.3291, 0.8824, 0.4423], ["O", 0.3819, 0.2714, 0.4928], ["Ho", 0.326, 0.1313, 0.7576], ["Sc", 0.8239, 0.7033, 0.68], ["O", 0.99, 0.5859, 0.4078], ["N", 0.7678, 0.9544, 0.2779], ["N", 0.7647, 0.6067, 0.5074], ["O", 0.2401, 0.8844, 0.363], ["N", 0.182, 0.4549, 0.4386], ["O", 0.0404, 0.6123, 0.2571], ["O", 0.2769, 0.4084, 0.7557], ["N", 0.2095, 0.7193, 0.868], ["O", 0.3704, 0.1291, 0.578], ["N", 0.9114, 0.6287, 0.8282], ["Sc", 0.8218, 0.1374, 0.3271], ["O", 0.8304, 0.2683, 0.4079], ["Sc", 0.8151, 0.4496, 0.7895], ["Sc", 0.6562, 0.8564, 0.6458], ["O", 0.7102, 0.9768, 0.4873], ["O", 0.5044, 0.9194, 0.6319], ["Sc", 0.8525, 0.6696, 0.4176], ["O", 0.9226, 0.4381, 0.729], ["N", 0.3441, 0.4643, 0.3228], ["O", 0.1688, 0.587, 0.3386], ["O", 0.829, 0.0172, 0.3864], ["Sc", 0.1455, 0.9392, 0.6709], ["O", 0.7278, 0.5434, 0.7397], ["N", 0.0164, 0.2992, 0.3162], ["Sc", 0.1716, 0.2479, 0.3062], ["O", 0.649, 0.2407, 0.6727], ["O", 0.6682, 0.4544, 0.394], ["Sc", 0.695, 0.1522, 0.8143], ["Ho", 0.6206, 0.8572, 0.4128], ["Ho", 0.1463, 0.4898, 0.2601], ["Sc", 0.3824, 0.6016, 0.4967], ["O", 0.9294, 0.4106, 0.5238], ["Sc", 0.0264, 0.5802, 0.6714], ["Sc", 0.0716, 0.7002, 0.3369], ["O", 0.6105, 0.5878, 0.6565], ["O", 0.9448, 0.1711, 0.5267], ["Ho", 0.8337, 0.2291, 0.6842], ["Sc", 0.5705, 0.4452, 0.4752], ["Sc", 0.6148, 0.8296, 0.7702], ["O", 0.3603, 0.6396, 0.2345], ["Sc", 0.6417, 0.6323, 0.5745], ["O", 0.2205, 0.4499, 0.8578], ["Ho", 0.735, 0.6572, 0.8212], ["H", 0.9774, 0.6217, 0.2342], ["H", 0.7003, 0.6615, 0.2501], ["H", 0.8245, 0.9794, 0.2425], ["H", 0.5756, 0.0291, 0.2272], ["H", 0.2265, 0.64, 0.8661], ["H", 0.5663, 0.0807, 0.9157], ["H", 0.1933, 0.4469, 0.8954], ["H", 0.1349, 0.693, 0.8961]]}, "definitions": "The barrier for holes is the channel's valence edge less the insulator's, and that for electrons is the insulator's conduction edge less the channel's. By our own rule, the glass's valence edge passes over one filled level for every 20 anions, which in oxides usually puts it 0.2 to 0.7 eV under the highest, and with nitrogen can put it further. Its conduction edge passes over up to as many empty levels that are spread over fewer than ten atoms.", "run_times": ["r²SCAN and HSE06 on the channel in our DFT code, 2 runs (3 to 12 atoms): 24 to 45 s each on 16 vCPUs (AMD EPYC, Intel Xeon).", "melt, quench and vibrations of the glass with PET-MAD, 6 runs (106 atoms): 2,029 to 2,406 s each on 4 vCPUs (AMD EPYC).", "r²SCAN relaxation of the glass in our DFT code, 6 runs (106 atoms): 216 to 1,196 s each on 16 vCPUs (AMD EPYC, Intel Xeon).", "levels of the glass in our DFT code, once with HSE06 and twice with dielectric-dependent PBE0, 6 runs (106 atoms): 260 to 444 s each on 16 vCPUs (AMD EPYC).", "melt and quench of the film with PET-MAD, 16 runs (139 atoms): 805 to 3,148 s each on 4 vCPUs (AMD EPYC, Intel Xeon).", "relaxation of the sheet on the film with PET-MAD and D3, 16 runs (175 atoms): 411 to 931 s each on 4 vCPUs (AMD EPYC).", "r²SCAN+rVV10 relaxation of the stack in our DFT code, 16 runs (175 atoms): 119 to 485 s each on 16 vCPUs (AMD EPYC, Intel Xeon)."]}